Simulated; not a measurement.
{"formula": "Zn2PN3", "space_group": "Cmc2_1", "property": "thermal expansion", "method": {"name": "the quasi-harmonic approximation to first order (Grüneisen's relation), by finite displacements in r²SCAN", "program": "The DFT code for the forces and stresses, with our own scripts for the phonons and their sums", "known_error": "In our test of r²SCAN on 31 insulators without moments, mostly simple and all bonded in three dimensions, the mean coefficient near 300 K was typically 9% from the measured one, and nine in ten were within 20%, while the seven whose axes were compared, all uniaxial, were typically 1 × 10⁻⁶/K off along an axis and 4 at worst, which a crystal that expands more may exceed."}, "notes": ["The phonons are frozen waves at 4 special wavevectors, in supercells of up to 24 atoms, with the crystal pulled and pushed by up to 0.8%.", "The modes and the stiffness are kept as at 0 K, so above 300 K a real crystal's coefficient usually rises further than these do.", "The full quasi-harmonic approximation, which lets the crystal soften as it swells and here, as a simplification, takes each frequency as a straight line in the strain, tends to overshoot in insulators.", "The listed modes are at the volume of 0 K, and their Grüneisen parameters are for pressure from all sides. A single mode's is less sure than a group's, above all at a low frequency.", "Left out are defects, melting and other changes of phase, and any anharmonicity beyond the modes' shift with strain.", "A mean coefficient is over the directions, and at one temperature unless a range is named. The bulk moduli are Reuss's bound. Those at 0 and 300 K are the static lattice's at those temperatures' volumes, so they have only the softening that comes from swelling. The modes are grouped by frequency, and their Grüneisen parameters are weighted by heat capacity. Those, the thermal pressures and any compliances are at the volume of 0 K with zero-point motion, and the mean coefficient is the thermal pressure over three times the modulus there.", "Wavevectors q are in the reciprocal axes of the conventional cell.", "The remaining notes are on the crystal's structure and ground state.", "The gap in r²SCAN is typically 20 to 30% too narrow, by our tests."], "values": {"mean_linear_expansion_at_300_K_1e-6_per_K": 5.1, "expansion_by_axis_at_300_K_1e-6_per_K": {"a": 5.6, "b": 6.9, "c": 2.9}, "thermal_pressure_by_axis_at_300_K_MPa_per_K": {"a": 3.0, "b": 3.3, "c": 2.4}, "compliances_at_0_K_per_TPa": {"S11": 3.57, "S22": 3.8, "S33": 3.18, "S12": -1.16, "S13": -0.63, "S23": -0.85}, "mean_linear_expansion_by_temperature_1e-6_per_K": {"100 K": 1.7, "200 K": 3.7, "300 K": 5.1, "400 K": 5.9, "500 K": 6.5, "700 K": 7.0, "1000 K": 7.3, "1300 K": 7.5}, "mean_linear_expansion_from_300_to_1000_K_1e-6_per_K": 6.7, "fully_quasi_harmonic_expansion_at_300_K_1e-6_per_K": 5.2, "mean_gruneisen_parameter_at_300_K": 1.1, "mean_frequency_by_third_of_the_modes_cm-1": {"lowest": 160, "middle": 435, "highest": 796}, "gruneisen_parameter_by_third_of_the_modes": {"lowest": 0.9, "middle": 1.4, "highest": 1.1}, "part_of_mean_expansion_by_third_of_the_modes_1e-6_per_K": {"lowest": 2.0, "middle": 2.3, "highest": 0.9}, "thermal_pressure_at_300_K_MPa_per_K": 2.9, "zero_point_swelling_percent_of_volume": 0.78, "volume_at_300_K_Å3_per_atom": 10.55, "density_at_300_K_g_per_cm3": 5.35, "static_bulk_modulus_GPa": 195, "bulk_modulus_at_0_K_GPa": 190, "bulk_modulus_at_300_K_GPa": 188, "heat_capacity_at_constant_pressure_at_300_K_J_per_K_mol_atoms": 16.8, "specific_heat_at_300_K_J_per_g_K": 0.493, "calculated_wavevectors": [{"at": "q = (1/2, 1/2, 0)", "percent_of_zone": 25.0, "modes_as_cm-1_and_gruneisen_parameter": [[119, 0.0], [121, 1.3], [124, 1.1], [132, 0.5], [139, 0.2], [163, 1.2], [166, 1.0], [172, 0.33], [175, 1.03], [188, 1.42], [199, 1.24], [216, 1.24], [287, 1.49], [295, 1.86], [314, 1.9], [402, 1.34], [416, 1.56], [420, 1.08], [426, 1.77], [437, 1.26], [536, 0.92], [541, 1.14], [559, 1.15], [572, 1.14], [606, 1.36], [608, 1.15], [625, 0.87], [634, 0.8], [643, 0.93], [724, 1.22], [844, 1.29], [912, 1.13], [937, 1.06], [988, 1.0], [990, 1.08], [1020, 1.04]]}, {"at": "q = (1, 0, 0)", "percent_of_zone": 25.0, "modes_as_cm-1_and_gruneisen_parameter": [[115, -0.3], [125, 1.4], [126, 0.0], [128, 0.0], [141, 2.1], [155, 1.3], [162, 0.8], [164, 0.6], [187, 0.86], [194, 1.74], [213, 1.0], [218, 1.14], [279, 1.53], [290, 1.57], [325, 1.81], [376, 1.58], [436, 1.31], [440, 1.29], [459, 1.54], [462, 1.19], [479, 1.32], [537, 1.05], [546, 1.05], [586, 1.02], [603, 1.06], [609, 1.38], [628, 0.75], [634, 0.95], [650, 0.89], [704, 1.27], [844, 1.3], [878, 1.2], [936, 1.02], [960, 1.16], [995, 0.96], [1078, 0.98]]}, {"at": "q = (1/2, 1/2, 1/2)", "percent_of_zone": 25.0, "modes_as_cm-1_and_gruneisen_parameter": [[132, 1.2], [132, 1.2], [138, 0.5], [138, 0.5], [143, 0.6], [143, 0.6], [151, 1.4], [151, 1.4], [185, 0.6], [185, 0.6], [213, 1.04], [213, 1.04], [338, 1.61], [338, 1.61], [342, 1.55], [342, 1.55], [424, 1.4], [424, 1.4], [440, 1.51], [440, 1.51], [528, 1.12], [528, 1.12], [550, 1.1], [550, 1.1], [604, 1.12], [604, 1.12], [615, 0.98], [615, 0.98], [732, 0.95], [732, 0.95], [873, 1.24], [873, 1.24], [965, 1.04], [965, 1.04], [991, 1.07], [991, 1.07]]}, {"at": "q = (1, 0, 1/2)", "percent_of_zone": 25.0, "modes_as_cm-1_and_gruneisen_parameter": [[133, 1.6], [133, 1.6], [138, 0.9], [138, 0.9], [141, 0.3], [141, 0.3], [164, 1.0], [164, 1.0], [172, 0.89], [172, 0.89], [216, 1.02], [216, 1.02], [340, 1.63], [340, 1.63], [355, 1.08], [355, 1.08], [415, 1.57], [415, 1.57], [426, 1.63], [426, 1.63], [530, 1.15], [530, 1.15], [549, 1.23], [549, 1.23], [613, 0.94], [613, 0.94], [633, 0.98], [633, 0.98], [715, 0.97], [715, 0.97], [860, 1.28], [860, 1.28], [970, 0.99], [970, 0.99], [1008, 1.07], [1008, 1.07]]}]}, "structure": {"cell": {"a": 9.329, "b": 5.448, "c": 4.931}, "sites": [["Zn", "8b", 0.165, 0.1593, 0], ["P", "4a", 0, 0.3401, 0.4871], ["N", "4a", 0, 0.3811, 0.8335], ["N", "8b", 0.1445, 0.1958, 0.4043]], "relaxed_in": "r²SCAN", "starting_structure": "a calculated one from the Materials Project"}, "ground_state": {"method": "r²SCAN", "program": "dft", "energy_above_hull_meV_per_atom": 0, "magnetic_order": "none"}, "notes_on_the_results": {"notes": ["As a check, a set that samples the zone more coarsely (2 special wavevectors, in supercells of up to 24 atoms) gives a mean coefficient of 5.1 × 10⁻⁶/K and a mean Grüneisen parameter of 1.10, both at 300 K. Along an axis the two sets' coefficients differ by up to 0.2 × 10⁻⁶/K. Both sets were chosen by the learned potentials PET-OMAD and PET-MAD, which give 5.2 and 5.2 × 10⁻⁶/K for the mean coefficient at 300 K, on structures that the potentials relaxed and DFT didn't.", "In the coarser set of wavevectors, the Grüneisen parameters of the groups of modes differ by up to 0.01, and their mean frequencies by up to 1%.", "Modes with a negative Grüneisen parameter cancel under 1% of what the rest adds to the mean coefficient. In the coarser set that share is 1%.", "In DFT the crystal has no imaginary mode at the wavevectors that were calculated for these numbers, near the volume that zero-point motion gives it. It is stable throughout the zone in the learned potentials PET-OMAD, PET-MAD and PET-OMat, on structures that the potentials relaxed and DFT didn't.", "A separate calculation of its harmonic spectrum, by frozen waves, found no imaginary mode at its own wavevectors."]}, "run_times": {"this_property": ["The learned potential PET-OMAD, relaxation, and quasi-harmonic phonons in supercells (12-atom unit cell): 87 s on 4 vCPUs (Intel Xeon).", "The learned potential PET-MAD, relaxation, and quasi-harmonic phonons in supercells (12-atom unit cell): 2.9 min on 4 vCPUs (AMD EPYC).", "The learned potential PET-OMat, relaxation, and quasi-harmonic phonons in supercells (12-atom unit cell): 75 s on 4 vCPUs (AMD EPYC).", "r²SCAN single point, 34 runs (12 atoms, 216 k-points): 17 to 23 s each on 4 vCPUs (Intel Xeon), summing to 11 min.", "r²SCAN single point, 342 runs (24 atoms): from 5 s (60 k-points) to 44 s (75 k-points) on 16 vCPUs, summing to 68 min.", "Together these used 19 vCPU-hours."]}}